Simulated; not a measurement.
{"formula": "SrMg4In", "space_group": "Pmma", "property": "plasma frequency and Fermi velocity", "method": {"name": "r²SCAN", "program": "The DFT code and BoltzTraP2 26.3.1", "known_error": "In our tests on 28 metals, its plasma frequencies missed the measured ones by 13% in the median and were mostly too high, most of all in the magnets Fe and FeSn, at 1.7 and 2.6 times the measured."}, "notes": ["BoltzTraP2 interpolated the bands from 756 irreducible k-points. The sums over the Fermi surface are at 300 K, without spin–orbit coupling. The plasma frequency is Drude's, unscreened. All electrons are taken to have one mean free path λ, which isn't calculated. Correlations that make electrons heavier are left out."], "structure": {"cell": {"a": 8.55, "b": 4.722, "c": 8.166}, "sites": [["Sr", "2e", 0.25, 0, 0.3747], ["Mg", "2a", 0, 0, 0], ["Mg", "2f", 0.25, 0.5, 0.0388], ["Mg", "4j", 0.0561, 0.5, 0.6958], ["In", "2e", 0.25, 0, 0.7765]], "relaxed_in": "r²SCAN", "starting_structure": "a calculated one from the Alexandria database"}, "values": {"plasma_frequency_eV": 3.43, "rms_fermi_velocity_1e5_m_per_s": 6.08, "resistivity_times_mean_free_path_1e-16_ohm_m2": 27.3, "lowest_plasma_frequency_eV": 2.8, "highest_plasma_frequency_eV": 3.79, "resistivity_times_mean_free_path_along_best_axis_1e-16_ohm_m2": 22.8, "resistivity_times_mean_free_path_along_worst_axis_1e-16_ohm_m2": 37.0}, "ground_state": {"method": "r²SCAN", "program": "dft", "energy_above_hull_meV_per_atom": 66, "magnetic_order": "none"}, "notes_on_the_results": {"notes": ["The plasma frequency is 3.79 eV along a, 3.63 along b and 2.80 along c, with a root mean square of 3.43. On their own k-mesh, these sums have 0.33 states per eV and atom at the Fermi level.", "The resistivity times λ is 22.8 × 10⁻¹⁶ Ω m² along a, 25.5 along b and 37.0 along c, with a harmonic mean of 27.3."]}, "run_times": {"this_property": ["r²SCAN single point with band energies, 7 runs (12 atoms, 144 k-points): from 10 s (bands at 52 k-points) to 31 s (bands at 756 k-points) on 16 vCPUs (AMD EPYC), summing to 2.2 min.", "BoltzTraP2, band interpolation and Boltzmann transport, 4 runs (12 atoms): from 4 s (7 bands, 52 irreducible k-points) to 10 s (8 bands, 756 irreducible k-points) on 4 vCPUs (AMD EPYC), summing to 26 s.", "Together these used 36 vCPU-minutes."]}}